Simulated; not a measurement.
{"formula": "NaTiF5", "space_group": "C2/c", "property": "relaxed structure and formation energy", "method": {"name": "r²SCAN", "program": "dft", "known_error": "On oxides and halides in our tests, it missed measured formation enthalpies by 0.07 eV per atom and volumes by 1% on average. Its competing phases and elements may have used any of our builds. Put on one zero, their energies agreed within 0.13 meV per atom in nine of ten, but about one magnetic run in fifty ended in another state."}, "notes": ["A learned potential took the relaxation's first steps, and DFT finished it. No distortion of lower symmetry was looked for, except any that an order of spins or orbitals brings, so the crystal may be unstable against one.", "The hull is built from a list of measured and predicted phases of these elements, in the same method. Most of those were relaxed by a learned potential and then loosely by DFT, which in a few left the potential's cell as it was.", "In our tests the cohesive energies of 22 transition metals missed by 0.4 eV per atom on average, and a compound carries its elements' errors in proportion.", "A label such as F1 counts that element's sites, in the structure's order.", "The formation energy is relative to bcc Na, ω-Ti (lower in r²SCAN than its usual form) and F₂ molecules.", "Our list of phases has no other structure of this formula, so none was compared.", "The gap of a halide in r²SCAN is typically 25 to 35% too narrow, by our tests."], "values": {"formation_energy_eV_per_atom": -3.521, "energy_above_hull_meV_per_atom": 1, "cohesive_energy_eV_per_atom": 4.97, "band_gap_eV": 4.66, "gap_is_direct": false, "least_direct_gap_eV": 4.67, "density_g_per_cm3": 2.72, "volume_Å3_per_atom": 14.47, "magnetic_order": "none", "dimensions_of_bonding": 3, "is_polar": false, "nearest_neighbours_Å": {"Ti–F": 1.83, "Na–F": 2.22}, "neighbours": {"Na": "7 F (6 at 2.22 to 2.49 and 1 at 2.80 Å) [distorted NaF₇ pentagonal bipyramid]", "Ti": "6 F (2 at 1.83, 2 at 1.85 and 2 at 1.95 Å) [TiF₆ octahedron]", "F1": "2 Ti at 1.95 Å (162° apart) and 1 Na at 2.80 Å", "F2": "1 Ti at 1.85 Å and 2 Na at 2.32 and 2.49 Å", "F3": "1 Ti at 1.83 Å and 1 Na at 2.22 Å"}, "shortest_distances_of_other_pairs_Å": {"Na–Ti": 3.65, "Ti–Ti": 3.85, "Na–Na": 3.86}, "lowest_mixture_of_other_formulas": [{"formula": "Na2TiF6", "space_group": "P321", "share_of_atoms": 0.643, "formation_energy_eV_per_atom": -3.466, "structure_is_from": "the Materials Project"}, {"formula": "TiF4", "space_group": "Pnma", "share_of_atoms": 0.357, "formation_energy_eV_per_atom": -3.623, "structure_is_from": "the Materials Project"}], "energy_above_that_mixture_meV_per_atom": 1}, "structure": {"cell": {"a": 8.972, "b": 6.505, "c": 7.695, "beta": 115.57}, "sites": [["Na", "4e", 0, 0.4772, 0.25], ["Ti", "4a", 0, 0, 0], ["F", "4e", 0, 0.0465, 0.25], ["F", "8f", 0.013, 0.2815, 0.9784], ["F", "8f", 0.2252, 0.0183, 0.6154]], "relaxed_in": "r²SCAN", "before_relaxation": {"source": "a calculated one from the Alexandria database", "space_group": "C2/c", "cell": {"a": 9.068, "b": 6.652, "c": 7.816, "beta": 115.24}, "sites": [["Na", "4e", 0, 0.4878, 0.25], ["Ti", "4a", 0, 0, 0], ["F", "4e", 0, 0.03, 0.25], ["F", "8f", 0.0082, 0.28, 0.9857], ["F", "8f", 0.2249, 0.0115, 0.6123]]}}, "notes_on_the_results": {"notes": ["Through its 7 F, Na shares edges with 2 Na and 2 Ti, and corners with 4 Ti. Through its 6 F, Ti shares edges with 2 Na, and corners with 4 Na and 2 Ti (Ti–F–Ti 162°).", "No moments survive from a start with parallel spins.", "The band gap is indirect, from Γ to the zone-boundary point k = (0.5, 0.5, 0). The least direct gap lies at Γ. Here k is in the reciprocal axes of the conventional cell."]}, "run_times": {"relaxation_and_ground_state": ["The learned potential PET-MAD, first guess at the structure, which DFT may not use (14 atoms): 19 s on 4 vCPUs (AMD EPYC).", "r²SCAN single point (14 atoms, 48 k-points, spin-polarised): 13 s on 4 vCPUs (Intel Xeon).", "r²SCAN single point (14 atoms, 216 k-points): 8 s on 16 vCPUs (Intel Xeon).", "r²SCAN relaxation (14 atoms, 48 k-points, 7 steps): 7 s on 16 vCPUs (AMD EPYC).", "r²SCAN single point with band energies (14 atoms, 48 k-points, bands at 109 k-points): 8 s on 16 vCPUs (Intel Xeon).", "r²SCAN single point with band energies (14 atoms, 48 k-points, bands at 40 k-points): 6 s on 4 vCPUs (AMD EPYC).", "Together these used 8.7 vCPU-minutes."]}}